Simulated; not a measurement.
{"material": "amorphous Si₆₀Al₂₅B₁₅ oxynitride with 42% N", "family": "silicate glasses and oxynitrides", "design": {"base": "Si", "second": "Al", "second_percent": 25, "third": "B", "third_percent": 15, "fourth": null, "fourth_percent": 0, "nitrogen": 42}, "nominal_atomic_percent": {"Al": 10.05, "B": 6.03, "N": 25.12, "O": 34.68, "Si": 24.12}, "method": "One cell of this glass, which learned potentials quenched from the melt and DFT then relaxed. One cell's values scatter about the glass's. Springs kept the hot anions from pairing. So fast a quench leaves more disorder than a real glass has, and the composition may really crystallise or unmix. VASP then calculated the cells in r²SCAN+rVV10 at one k-point, without spin. A learned potential proposes how the ions follow a strain or a field, and directions in which it slides are pinned. That can leave one cell's modulus a fifth too high. The moduli are Voigt's averages, an upper bound. Neighbours are counted within 1.32 times the cation's usual distance to its three nearest anions, and their means are over the cations. The mean bond length averages each kind of bond's median. The formation energy is from the elements' crystals and molecules, with no correction. The electrons' responses are plain r²SCAN's. The spectrum is of independent electrons on a finer mesh, with the empty bands raised by HSE06's shift. Tauc's line is fitted where α is 30,000 to 200,000 per cm, and no gap is given where it ends well below the cells' lowest transitions. The index is at 633 nm, from ε∞ in a finite field, with that spectrum's dispersion.", "check_against_measurements": {"summary": "Against measurements on dense films and bulk glasses of oxides and oxynitrides, this method's mean error, and its root-mean-square error in a change, were: density 1% low and 5% (45 cases); Young's modulus 18% low and 21% (29 cases); index 1% high and 3% (34 cases); dielectric constant κ 3% low and 37% (76 cases); Tauc gap 13% low and 23% (31 cases, and 1 with no value). Over amorphous materials of all sorts, they were 1% high and 2% for 50 bond lengths, and 1% high and 13% for 53 coordination numbers. No formation energy or thermal conductivity was compared.", "properties": {"density": {"bar": "met", "least_change_taken_as_resolved": "12%"}, "Young's modulus": {"bar": "missed, with an error in a change of 21% (23% among films), against a bar of 11% and 64% for predicting no change", "least_change_taken_as_resolved": "26%"}, "refractive index": {"bar": "missed, with an error in a change of 4.1% among films, against a bar of 3.5% and 19% for predicting no change", "least_change_taken_as_resolved": "7%"}, "dielectric constant κ": {"bar": "missed, with an error in a change of 37% (45% among films), against a bar of 15% and 90% for predicting no change", "least_change_taken_as_resolved": "45%"}, "Tauc gap": {"bar": "missed, with an error in a change of 23%, against a bar of 9% and 39% for predicting no change", "least_change_taken_as_resolved": "26%"}, "mean bond length": {"bar": "missed, with an error in a change of 2.7% among films, against a bar of 2% and 22% for predicting no change", "least_change_taken_as_resolved": "4%"}, "mean coordination number": {"bar": "missed, with an error in a change of 13% (15% among films), against a bar of 10% and 69% for predicting no change", "least_change_taken_as_resolved": "17%"}}}, "caution": "Some of these results are doubtful; see the notes after them.", "atoms_in_the_cell": {"Al": 10, "B": 6, "N": 26, "O": 35, "Si": 25}, "density_g_per_cm3": 2.752, "youngs_modulus_gpa": 134.92, "mean_coordination": 3.902, "mean_bond_length_angstrom": 1.698, "formation_energy_ev_per_atom": -2.06, "bulk_modulus_gpa": 81.573, "shear_modulus_gpa": 55.099, "failures": [], "structure_from_the_learned_potential": {"cubic_cell_side_angstrom": 10.601, "positions_angstrom": {"Al": [[3.054, 2.423, 3.11], [3.88, 2.411, 5.718], [7.539, 10.587, 4.432], [7.148, 6.799, 0.813], [8.239, 2.268, 5.69], [2.216, 7.296, 3.312], [9.69, 5.797, 2.532], [9.913, 2.308, 2.714], [9.172, 0.606, 7.941], [3.628, 6.859, 8.629]], "B": [[4.859, 4.339, 4.045], [6.273, 4.64, 5.961], [5.811, 4.582, 1.604], [5.52, 1.037, 9.405], [1.919, 2.707, 7.6], [2.272, 8.091, 6.983]], "N": [[8.752, 1.943, 1.312], [1.21, 0.133, 5.004], [5.808, 9.916, 3.93], [3.338, 2.746, 7.483], [4.955, 7.275, 4.536], [5.374, 0.312, 8.153], [4.819, 4.778, 5.471], [9.293, 9.806, 0.699], [1.061, 3.596, 8.297], [9.908, 2.285, 4.616], [2.612, 9.524, 7.236], [10.356, 9.96, 7.285], [3.339, 7.169, 6.839], [7.766, 0.464, 6.289], [5.948, 5.406, 0.428], [3.111, 0.467, 2.889], [8.791, 5.852, 0.934], [3.879, 0.54, 5.624], [6.619, 7.348, 2.451], [5.108, 5.087, 2.839], [7.67, 5.601, 8.911], [4.702, 2.86, 3.942], [5.649, 9.095, 6.614], [0.573, 1.146, 1.617], [6.495, 3.335, 1.769], [6.763, 1.313, 10.002]], "O": [[9.215, 2.348, 7.338], [6.897, 3.45, 5.939], [9.49, 4.88, 7.16], [1.199, 1.655, 6.867], [3.218, 3.915, 9.906], [8.888, 10.279, 3.374], [5.109, 6.071, 8.459], [0.964, 4.694, 0.257], [2.203, 2.618, 4.701], [0.953, 7.671, 7.036], [3.902, 8.009, 9.904], [5.711, 1.112, 2.097], [2.672, 6.044, 4.436], [6.954, 5.779, 6.345], [10.43, 4.061, 2.496], [4.878, 9.473, 1.298], [3.654, 7.375, 2.028], [9.953, 1.041, 9.497], [8.924, 7.405, 7.024], [4.316, 1.618, 9.853], [2.741, 8.774, 4.165], [7.331, 8.128, 10.344], [7.322, 1.791, 4.038], [0.691, 9.25, 2.57], [2.355, 9.528, 0.767], [7.512, 8.266, 4.836], [9.449, 3.791, 9.611], [9.239, 7.804, 2.741], [9.839, 8.175, 9.238], [2.115, 6.116, 9.056], [0.98, 6.193, 2.426], [5.631, 3.644, 8.854], [2.494, 3.731, 2.173], [8.533, 5.823, 3.869], [7.979, 9.89, 8.588]], "Si": [[7.877, 7.273, 3.588], [8.255, 5.953, 7.307], [4.15, 2.975, 8.986], [3.67, 8.572, 0.73], [1.836, 4.638, 9.496], [5.867, 8.594, 5.015], [8.734, 5.111, 10.118], [6.756, 10.21, 7.389], [1.643, 10.459, 1.901], [10.168, 8.305, 7.631], [1.231, 10.455, 6.719], [8.59, 8.987, 9.943], [7.204, 2.105, 0.728], [6.116, 2.334, 3.113], [4.28, 10.171, 6.993], [1.233, 4.616, 1.833], [2.798, 10.347, 4.52], [6.024, 5.158, 9.341], [3.878, 6.324, 5.499], [5.102, 6.808, 2.915], [9.824, 0.863, 0.483], [4.923, 10.397, 2.603], [0.8, 1.792, 5.135], [9.955, 3.607, 8.064], [9.646, 9.348, 2.327]]}}, "structure_relaxed_by_dft": {"cubic_cell_side_angstrom": 10.576, "positions_angstrom": {"Al": [[3.048, 2.416, 3.096], [3.902, 2.414, 5.713], [7.548, 10.538, 4.431], [7.124, 6.784, 0.807], [8.212, 2.262, 5.676], [2.181, 7.313, 3.291], [9.663, 5.791, 2.53], [9.877, 2.306, 2.72], [9.143, 0.611, 7.932], [3.62, 6.849, 8.605]], "B": [[4.83, 4.324, 4.031], [6.231, 4.613, 5.955], [5.779, 4.572, 1.597], [5.527, 1.039, 9.393], [1.921, 2.703, 7.586], [2.247, 8.067, 6.964]], "N": [[8.729, 1.929, 1.315], [1.208, 0.137, 4.987], [5.807, 9.895, 3.922], [3.336, 2.732, 7.468], [4.95, 7.245, 4.531], [5.358, 0.305, 8.151], [4.778, 4.752, 5.465], [9.284, 9.774, 0.705], [1.065, 3.604, 8.272], [9.882, 2.291, 4.617], [2.591, 9.501, 7.228], [10.317, 9.936, 7.263], [3.31, 7.146, 6.82], [7.743, 0.459, 6.283], [5.912, 5.404, 0.424], [3.126, 0.469, 2.875], [8.768, 5.849, 0.929], [3.88, 0.542, 5.622], [6.602, 7.333, 2.448], [5.076, 5.074, 2.832], [7.649, 5.602, 8.895], [4.698, 2.839, 3.93], [5.626, 9.069, 6.606], [0.573, 1.136, 1.63], [6.48, 3.336, 1.768], [6.788, 1.303, 9.956]], "O": [[9.19, 2.342, 7.321], [6.852, 3.417, 5.924], [9.469, 4.875, 7.145], [1.182, 1.65, 6.861], [3.222, 3.932, 9.874], [8.909, 10.25, 3.385], [5.086, 6.043, 8.414], [0.954, 4.674, 0.255], [2.204, 2.608, 4.689], [0.926, 7.649, 7.0], [3.92, 8.01, 9.858], [5.751, 1.1, 2.076], [2.651, 6.049, 4.4], [6.929, 5.748, 6.322], [10.399, 4.056, 2.493], [4.879, 9.451, 1.29], [3.637, 7.365, 2.009], [9.951, 1.037, 9.475], [8.881, 7.394, 6.994], [4.329, 1.632, 9.857], [2.759, 8.76, 4.161], [7.296, 8.116, 10.326], [7.322, 1.776, 4.028], [0.726, 9.199, 2.562], [2.362, 9.522, 0.744], [7.504, 8.271, 4.825], [9.42, 3.773, 9.586], [9.228, 7.771, 2.741], [9.807, 8.139, 9.214], [2.098, 6.14, 9.062], [0.971, 6.191, 2.41], [5.635, 3.632, 8.816], [2.495, 3.729, 2.167], [8.507, 5.803, 3.875], [7.96, 9.859, 8.569]], "Si": [[7.855, 7.257, 3.587], [8.223, 5.94, 7.287], [4.15, 2.976, 8.965], [3.671, 8.557, 0.712], [1.831, 4.647, 9.474], [5.846, 8.572, 5.006], [8.716, 5.098, 10.095], [6.733, 10.18, 7.376], [1.658, 10.436, 1.894], [10.125, 8.284, 7.605], [1.214, 10.424, 6.699], [8.566, 8.962, 9.927], [7.177, 2.085, 0.735], [6.119, 2.331, 3.109], [4.258, 10.146, 6.993], [1.228, 4.611, 1.831], [2.804, 10.332, 4.517], [6.005, 5.15, 9.317], [3.847, 6.308, 5.484], [5.083, 6.79, 2.908], [9.807, 0.862, 0.486], [4.934, 10.376, 2.592], [0.798, 1.797, 5.126], [9.938, 3.597, 8.04], [9.646, 9.311, 2.326]]}}, "notes_on_the_results": {"known_limit": "Over the 6 cells of amorphous Si₆₀Al₂₅B₁₅ oxynitride with 42% N, 3 of the 36 B atoms have only two neighbours. The learned potential's fast quench often leaves such atoms, so boron's coordination here, and the properties that depend on it, needn't be a real glass's."}, "run_times": ["melt and quench on the learned potential PET-MAD-S 1.6, 6 runs (97 to 102 atoms): 4,579 to 5,098 s each on 4 vCPUs (AMD EPYC).", "r²SCAN+rVV10 relaxation in VASP, 6 runs (97 to 102 atoms): 163 to 452 s each on 16 vCPUs (AMD EPYC, Intel Xeon).", "r²SCAN response to a field in VASP, 4 runs (97 to 102 atoms): 535 to 1,234 s each on 16 vCPUs (AMD EPYC, Intel Xeon).", "r²SCAN+rVV10 force constants in VASP, 4 runs (97 to 102 atoms): 358 to 825 s each on 16 vCPUs (AMD EPYC, Intel Xeon).", "r²SCAN+rVV10 elastic constants in VASP, 6 runs (97 to 102 atoms): 483 to 1,062 s each on 16 vCPUs (AMD EPYC, Intel Xeon).", "HSE06 levels in VASP, 4 runs (97 to 102 atoms): 78 to 110 s each on 16 vCPUs (AMD EPYC, Intel Xeon).", "r²SCAN optical spectrum in VASP, 4 runs (97 to 102 atoms): 280 to 363 s each on 16 vCPUs (AMD EPYC, Intel Xeon)."]}